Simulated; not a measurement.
{"formula": "Sr2Fe2F10·H2O", "space_group": "Cmce", "property": "magnetic ground state among collinear orders", "method": {"name": "r²SCAN+U (U = 2.5 eV on Fe)", "program": "dft", "known_error": "On oxides and halides with a U in our tests, it told rightly whether a magnet has a net moment or is an antiferromagnet in 158 of 184, missed measured ordered moments by 0.3 μB on average, and gave an order to 10 of 11 that really have none. Its competing phases and elements may have used any of our builds. Put on one zero, their energies agreed within 0.13 meV per atom in nine of ten, but about one magnetic run in fifty ended in another state."}, "notes": ["The moments are spins alone, and a site's is that within a sphere whose radius is about 0.4 of its atom's shortest bond.", "A label such as Fe1 counts that element's sites, in the structure's order.", "In our tests on five chlorides and bromides, the gap in r²SCAN with a U was up to 1.5 eV too narrow. We have tested no fluoride, whose gap may be several eV too narrow."], "caution": "Some of these results are doubtful; see the notes after them.", "structure": {"cell": {"a": 7.859, "b": 19.789, "c": 10.789}, "sites": [["Sr", "8e", 0.25, 0.2202, 0.25], ["Sr", "8f", 0, 0.1195, 0.5466], ["Fe", "8e", 0.25, 0.0342, 0.25], ["Fe", "8f", 0, 0.1822, 0.9369], ["O", "8f", 0, 0.0824, 0.9545], ["H", "16g", 0.1024, 0.0588, 0.9246], ["F", "8f", 0, 0.029, 0.212], ["F", "8f", 0, 0.18, 0.7536], ["F", "8f", 0, 0.1992, 0.1129], ["F", "8f", 0, 0.2189, 0.3986], ["F", "16g", 0.2001, 0.1055, 0.3649], ["F", "16g", 0.2112, 0.0342, 0.6248], ["F", "16g", 0.2416, 0.1885, 0.9218]], "relaxed_in": "r²SCAN+U (U = 2.5 eV on Fe)", "starting_structure": "a measured one from the Crystallography Open Database"}, "values": {"magnetic_order": "antiferromagnetic", "kind_of_order_is_decided_in_this_method": false, "net_moment_μB_per_formula_unit": 0.0, "site_moments_μB": {"Fe1": [4.08, -4.08], "Fe2": [4.06, -4.06], "O": [0.04, -0.04], "F2": [0.08, -0.08], "F3": [0.09, -0.09], "F4": [0.07, -0.07], "F5": [0.1, -0.1], "F6": [0.08, -0.08], "F7": [0.1, -0.1]}, "list_of_orders": [{"order": "spins opposed in all of the Fe1–Fe1 pairs at 3.93 Å, none of the Fe2–Fe2 pairs at 4.95 Å, all of the Fe1–Fe1 pairs at 5.56 Å and all of the Fe2–Fe2 pairs at 7.34 Å", "energy_meV_per_magnetic_atom": -21}, {"order": "spins opposed in all of the Fe1–Fe1 pairs at 3.93 Å, none of the Fe2–Fe2 pairs at 4.95 Å, none of the Fe1–Fe1 pairs at 5.56 Å and all of the Fe2–Fe2 pairs at 7.34 Å", "energy_meV_per_magnetic_atom": -21}, {"order": "the ground state's order (spins opposed in all of the Fe1–Fe1 pairs at 3.93 Å, none of the Fe2–Fe2 pairs at 4.95 Å, all of the Fe1–Fe1 pairs at 5.56 Å and none of the Fe2–Fe2 pairs at 7.34 Å)", "energy_meV_per_magnetic_atom": -21}, {"order": "parallel spins", "energy_meV_per_magnetic_atom": 0}]}, "ground_state": {"method": "r²SCAN+U", "program": "dft", "energy_above_hull_meV_per_atom": 0}, "notes_on_the_results": {"notes": ["By their coarse meshes of k-points, the list's energies can be several meV off.", "The magnetic order is undecided, since the lowest states are too close to rank with confidence. One of them has a net moment of 2.5 μB per formula unit, and the values are for another. Spins are opposed in all of the Fe1–Fe1 pairs at 3.93 Å and in half of the Fe1–Fe2 pairs at 4.88 Å. The pairs that F bridges at over 140° are Fe–F–Fe at 3.93 Å (156°), all opposed.", "This is the lowest state found from 43 collinear starts. The list's distances and energies, per Fe, are from rougher runs with fewer k-points, on the structure relaxed from parallel spins. With the full k-points, and relaxed only where that promised a gain, this state lies 21 meV per Fe below parallel spins. Relaxing this order promised next to no gain, so its structure is the one to which the parallel start relaxed. The order that is lowest in the list has no final run to set against this one, so the pattern of the opposed spins is in doubt. The list leaves out further states, from −21 up."]}}